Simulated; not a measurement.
{"formula": "Rb2Sr2IrO6", "space_group": "C2/m", "property": "relaxed structure and formation energy", "method": {"name": "r²SCAN", "program": "dft", "known_error": "On oxides and halides in our tests, it missed measured formation enthalpies by 0.07 eV per atom and volumes by 1% on average. Its competing phases and elements may have used any of our builds. Put on one zero, their energies agreed within 0.13 meV per atom in nine of ten, but about one magnetic run in fifty ended in another state."}, "notes": ["A learned potential took the relaxation's first steps, and DFT finished it. No distortion of lower symmetry was looked for, except any that an order of spins or orbitals brings, so the crystal may be unstable against one.", "The values with spin–orbit coupling rest on a further run, with no atom moved and the spins started along c. All the others leave it out.", "The hull is built from a list of measured and predicted phases of these elements, in the same method. Most of those were relaxed by a learned potential and then loosely by DFT, which in a few left the potential's cell as it was.", "In our tests the cohesive energies of 22 transition metals missed by 0.4 eV per atom on average, and a compound carries its elements' errors in proportion.", "A label such as O1 counts that element's sites, in the structure's order.", "The formation energy is relative to bcc Rb, fcc Sr (ferromagnetic in r²SCAN, unlike the real metal; the moments lower that metal by about 8 meV per Sr atom), fcc Ir and O₂ molecules.", "Our list of phases has no other structure of this formula, so none was compared.", "Its gap is called direct or indirect in the zone of the magnetic cell, which is twice as large as the crystal's primitive cell and folds its bands.", "With spin–orbit coupling a gap in r²SCAN is usually too narrow, so it needn't be nearer the real one than the gap without.", "The magnetic orders were compared without spin–orbit coupling, which is strong on Ir, and can change which is lowest.", "r²SCAN can choose the wrong magnetic order, or give one to a crystal that really has none."], "caution": "Some of these results are doubtful; see the notes after them.", "structure": {"cell": {"a": 6.131, "b": 10.26, "c": 6.765, "beta": 106.01}, "sites": [["Rb", "4g", 0, 0.1668, 0], ["Sr", "4h", 0, 0.3374, 0.5], ["Ir", "2c", 0, 0, 0.5], ["O", "4i", 0.2079, 0, 0.3254], ["O", "8j", 0.1861, 0.137, 0.6675]], "relaxed_in": "r²SCAN", "before_relaxation": {"source": "a calculated one from the Alexandria database", "space_group": "C2/m", "cell": {"a": 6.184, "b": 10.39, "c": 6.845, "beta": 105.57}, "sites": [["Rb", "4g", 0, 0.1646, 0], ["Sr", "4h", 0, 0.3371, 0.5], ["Ir", "2c", 0, 0, 0.5], ["O", "4i", 0.2111, 0, 0.3255], ["O", "8j", 0.1855, 0.1375, 0.6674]]}}, "values": {"formation_energy_eV_per_atom": -1.882, "energy_above_hull_meV_per_atom": 43, "cohesive_energy_eV_per_atom": 4.54, "band_gap_eV": 1.16, "gap_is_direct": true, "least_direct_gap_eV": 1.16, "density_g_per_cm3": 5.15, "volume_Å3_per_atom": 18.59, "magnetic_order": "antiferromagnetic", "kind_of_order_is_decided_in_this_method": true, "net_moment_μB_per_formula_unit": 0.0, "formation_energy_with_spin_orbit_eV_per_atom": -1.889, "band_gap_with_spin_orbit_eV": 0.92, "dimensions_of_bonding": 3, "is_polar": false, "nearest_neighbours_Å": {"Ir–O": 1.96, "Sr–O": 2.47, "Rb–O": 2.8}, "neighbours": {"Rb": "6 O (2 at 2.80, 2 at 2.81 and 2 at 3.23 Å)", "Sr": "6 O (2 at 2.47, 2 at 2.49 and 2 at 2.50 Å)", "Ir": "6 O at 1.96 Å [IrO₆ octahedron]", "O1": "1 Ir at 1.96 Å, 2 Sr at 2.49 Å and 2 Rb at 2.80 Å", "O2": "1 Ir at 1.96 Å, 2 Sr at 2.47 and 2.50 Å and 2 Rb at 2.81 and 3.23 Å"}, "shortest_distances_of_other_pairs_Å": {"Sr–Sr": 3.34, "Rb–Rb": 3.42, "Sr–Ir": 3.46, "Rb–Ir": 3.79, "Rb–Sr": 3.81}, "lowest_mixture_of_other_formulas": [{"formula": "Sr3IrO6", "space_group": "P1", "share_of_atoms": 0.303, "formation_energy_eV_per_atom": -2.306, "structure_is_by_analogy": true}, {"formula": "Rb3IrO5", "space_group": "P3_121", "share_of_atoms": 0.273, "formation_energy_eV_per_atom": -1.299, "structure_is_by_analogy": true}, {"formula": "Rb3IrO4", "space_group": "I4/mmm", "share_of_atoms": 0.242, "formation_energy_eV_per_atom": -1.363, "structure_is_from": "Alexandria"}, {"formula": "SrO", "space_group": "Fm-3m", "share_of_atoms": 0.182, "formation_energy_eV_per_atom": -2.976, "structure_is_from": "the Materials Project"}], "energy_above_that_mixture_meV_per_atom": 43}, "notes_on_the_results": {"notes": ["Through its 6 O, Sr shares edges with 3 Sr and 3 Ir. Through its 6 O, Ir shares edges with 6 Sr. That count leaves out Rb.", "Without a U, the gap in r²SCAN of a compound with moments on an open d shell can be several times too narrow."]}, "run_times": {"relaxation_and_ground_state": ["The learned potential PET-MAD, first guess at the structure, which DFT may not use (11 atoms): 11 s on 4 vCPUs (AMD EPYC).", "r²SCAN single point, 5 runs (11 atoms): from 12 s (63 k-points, spin-polarised, light settings) to 19 s (48 k-points, spin-polarised) on 4 vCPUs (Intel Xeon), summing to 69 s.", "r²SCAN single point, 8 runs (spin-polarised): from 12 s (22 atoms, 32 k-points, light settings) to 28 s (22 atoms, 96 k-points) on 16 vCPUs (Intel Xeon), summing to 2.1 min.", "r²SCAN relaxation (11 atoms, 100 k-points, spin-polarised, 5 steps): 13 s on 16 vCPUs (Intel Xeon).", "r²SCAN single point with band energies, 4 runs (22 atoms, spin-polarised): from 16 s (18 k-points, bands at 11 k-points) to 59 s (96 k-points, bands at 81 k-points) on 16 vCPUs (Intel Xeon), summing to 2.5 min.", "r²SCAN+SOC single point with band energies, 2 runs (22 atoms, 18 k-points): 42 s (with a search for the band edges over many further k-points) and 60 s (bands at 11 k-points) on 16 vCPUs (Intel Xeon).", "Together these used 1.8 vCPU-hours."]}}